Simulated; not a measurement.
{"formula": "CaBi2HfO6", "space_group": "R3", "property": "point defect", "of": {"defect": "Tb on Ca's site"}, "method": {"name": "r²SCAN supercell at one k-point, searched from several starting structures in PBEsol, corrected for its size, and set against HSE06's band edges, with the 4f electrons of Tb held in the core, as many as Tb³⁺ has", "program": "VASP 6.6.1, with our DFT code for the band edges and the permittivity, and pydefect 0.10.1 for the correction", "known_error": "This sort of defect wasn't checked systematically, but donors' levels deeper than 0.1 eV were 0.4 eV from measured ones on average, and anion vacancies' 0.6 eV; any level at which the 4f shell of Tb gains or loses an electron is missing, and so is any charge that needs one; formation energies were 0.5 eV off for Schottky and Frenkel pairs, nearly all in halides, and a like calculation of neutral oxygen vacancies was 0.8 eV off."}, "notes": ["Charges from +1 to −1 were calculated, in a supercell of 60 atoms whose images lie 10.3 Å apart. There, at one mean-value k-point, away from Γ, VASP relaxed eleven defect structures with PBEsol, and then, with r²SCAN, the best at each charge that the defect held. A relaxation stops, often at its first step in the second functional, once it is predicted to gain under 4 meV more in the first or 8 meV in the second, and that gain is counted. One that runs out of steps may have up to 50 meV left. The size correction (after Kumagai and Oba) uses a static permittivity of 24 to 36 by axis.", "The 4f electrons of Tb are held in the core, so any band edge, level or trapping that they would bring is left out.", "This Tb has its usual valence at a charge of +1, so at −1 the last electrons may be trapped on the host's atoms beside it. Only the nearest neighbours are listed, so longer bonds may be left out. In such a compound of Bi, HSE06's gap may be too wide as well as too narrow, and the levels' depths err with it. The edges' error also passes into the formation energies of charged states, and of those with a shallow or localised carrier.", "The remaining notes are on the crystal's structure and ground state.", "With spin–orbit coupling a gap in r²SCAN is usually too narrow, so it needn't be nearer the real one than the gap without."], "caution": "Some of these results are doubtful; see the notes after them.", "structure": {"cell": {"a": 5.913, "c": 14.847}, "sites": [["Ca", "3a", 0, 0, 0], ["Bi", "3a", 0, 0, 0.2172], ["Bi", "3a", 0, 0, 0.7148], ["Hf", "3a", 0, 0, 0.5053], ["O", "9b", 0.0123, 0.4195, 0.78], ["O", "9b", 0.0284, 0.7519, 0.6079]], "relaxed_in": "r²SCAN", "starting_structure": "a calculated one from the Alexandria database"}, "values": {"host_band_gap_eV": 4.29, "stable_charges": [1, -1], "transition_levels": [{"charges": "+1/-1", "above_valence_band_eV": 3.23, "below_conduction_band_eV": 1.05}], "formation_energy_with_fermi_level_at_valence_band_top_eV": {"+1": -2.08, "0": 1.28, "-1": 4.39}, "formation_energy_with_fermi_level_in_mid_gap_eV": 0.07, "growth_for_these_energies": {"favours_the_defect": "most", "chemical_potentials_from_elements_at_0_K_eV": {"Tb": -6.71, "Ca": -4.72}, "in_equilibrium_with": ["the phases into which the crystal would decompose, in its place", "elemental Bi", "solid Bi₂O₃ from the Materials Project", "solid CaHfO₃ from the Materials Project", "solid HfO₂ from the Materials Project", "solid Tb₃Bi₅O₁₂ (structure by analogy)"]}, "capture_of_a_carrier": {"charge_before": -1, "captures": "hole", "zero_phonon_line_eV": 3.11, "relaxation_energy_eV": 0.87, "mean_phonon_energy_meV": 43, "huang_rhys_factor": 20.5, "classical_barrier_to_nonradiative_capture_eV": 1.44, "emission_peak_if_radiative_eV": 2.24, "emission_width_at_300_K_eV": 0.55}}, "ground_state": {"method": "r²SCAN", "program": "our DFT code", "energy_above_hull_meV_per_atom": 54, "magnetic_order": "none"}, "notes_on_the_results": {"notes": ["Aligned by the mean electrostatic potential, HSE06's valence-band top lies 0.50 eV below r²SCAN's, and its conduction-band bottom 0.19 eV above r²SCAN's, whose gap is 3.59 eV with the supercell's settings. These values leave out spin–orbit coupling, which narrows the ground state's gap by 0.59 eV. Unless it is said below, a deep level stays put while those edges move, so its depth changes by that edge's shift.", "The level (+1/−1) takes more than one electron at once (negative U), and there the charge 0 lies 0.12 eV higher.", "At a charge of +1, it has 6 O at 2.23 to 2.35 Å, where Ca had 6 O at 2.27 to 2.41 Å. At a charge of −1, it has 6 O at 2.26 to 2.36 Å, where Ca had 6 O at 2.27 to 2.41 Å, and lies 0.3 Å off the site, and one Bi atom has moved 0.8 Å away from the defect's site.", "The competing phases have Tb only as trivalent, so a real phase with another valence could raise the defect's least cost. These energies put the crystal 54 meV per atom above its competing phases of other formulas, so it is taken as level with them, which narrows the chemical potentials' range or fixes them.", "At a charge of −1 the defect can capture a hole from the valence-band top, which frees 3.11 eV. The atoms then move, by 4.3 amu^½ Å in mass-weighted distance, and give 0.87 eV to phonons, so the emission peaks at 2.24 eV. Of that relaxation, 0.28 eV is the correction for the cell's size, mostly for the ions' polarisation beyond it. The motion and its forces are only those within the cell. By the forces that set off that motion, the phonons' mean energy is 43 meV, and so the Huang–Rhys factor is 21. That makes the band 0.45 eV wide at half its height in the cold, and 0.55 eV at 300 K. The two states' parabolas cross 1.4 eV up, which is the classical barrier to capture without light. Any error in HSE06's gap passes into these energies. This capture is at the level (0/−1), 3.11 eV above the valence-band top and 1.17 eV below the conduction-band bottom. That isn't among the levels above, since the state at a charge of 0 misses being stable by 0.12 eV where it comes nearest. In that state, with one unpaired electron and 67% of the atoms' spin on one Bi, it has 6 O at 2.30 Å, where Ca had 6 O at 2.27 to 2.41 Å. Stiff modes rule the phonons' mean energy, so the Huang–Rhys factor is a lower bound. This isn't the light of a transition within Tb's own d or f shells, which wasn't calculated. The hole is taken from its band's edge, though by this method it first traps itself in this crystal, by 0.72 eV, which would lower the zero-phonon line by as much. In our tests in GaN, this method's emission peaks were 0.15 to 0.9 eV too low.", "O₂ is taken as no richer than at 1000 K and 1 bar, and all else is at 0 K. With the Fermi level less than 2.08 eV above the valence-band top its energy is below zero, so it would form until it had pushed the Fermi level back. No growth is in equilibrium with so unstable a crystal. Its own atoms' chemical potentials are on average 0.05 eV higher than those that are used, and one element's may be many times that, which would shift the formation energies, but not the levels.", "The remaining notes are on the crystal's structure and ground state.", "Without spin–orbit coupling, a wide gap in r²SCAN of an oxide of Bi is typically within about 10% of the measured edge of absorption."]}, "run_times": {"this_property": ["Our DFT code, r²SCAN single point (10 atoms, 4×4×4 k-mesh): 7 s on 4 vCPUs (AMD EPYC).", "Our DFT code, HSE06 single point with band energies (10 atoms, 50 k-points, bands at 2 k-points): 36 s on 16 vCPUs (AMD EPYC).", "Our DFT code, r²SCAN single point with band energies (10 atoms, 5×5×5 k-mesh, bands at 4 k-points): 10 s on 4 vCPUs (AMD EPYC).", "Our DFT code, r²SCAN DFPT Γ-point phonons, permittivity and Born charges with their ground state (10 atoms, 4×4×4 k-mesh, further k-points of its own for the field's response): 26 s on 16 vCPUs (AMD EPYC).", "pydefect, finite-size charge corrections, 11 runs: 2 to 3 s each on 4 vCPUs (AMD EPYC), summing to 27 s.", "Its runs, timed or not, include those on the perfect crystal, and any on an element, but not those behind its hull of competing phases."]}}